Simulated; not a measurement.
{"series": "Crystals in Pm-3m with 1 C, 3 Rh and 1 X in the primitive cell: Hall coefficients", "what_changes": "the element X, and at times its site or the structure's type", "about": "These values are gathered from the members' own records, and the series may have further members that aren't given here. A pair of members is compared in the methods that have both. The methods disagree on it if two put it in opposite orders, each by more than any stated margin, and it's otherwise too close to tell if one is within that margin. Signs are counted likewise. A percentage is null where the mean size is within the margin. Agreement between methods doesn't show that they're right.", "quantities": [{"quantity": "the mean weak-field Hall coefficient at 295 K, for equal mean free paths, in 1e-10 m³/C", "methods_and_checks": ["Plane-wave PAW DFT, on perfect crystals at zero pressure, some of which may really be disordered, or stable only at another pressure or temperature. The main method is r²SCAN. Every method takes the main one's 0 K lattice. The transport is semiclassical, and the scattering isn't calculated: all states are assumed to have equal paths. The mean is a third of the Hall tensor's trace, and is negative for electrons. Our Hall coefficients missed their lab check, which was fixed beforehand for equal paths. In 15 nonmagnetic compounds at room temperature, two of them silicides and none an aluminide, the main method's differed from the measured ones by a median 59%, with one sign wrong, and 5 of 14 elements' signs were wrong too. For equal times the compounds' differed by 57%, with no sign wrong. With the phonons' own scattering they differed by 39%, with no sign wrong, in the 14 that gave a value. Most of the measurements are of films or were read off figures, and three doubtful ones were left out. Other studies of three of our worst misses, which we looked for only afterwards, differ from those used by up to tenfold and lie nearer to ours, so these figures may overstate our errors up to twofold."], "members": [{"member": "ScRh3C (Pm-3m)", "note": "In r²SCAN, PBEsol, LAK, HSE06 and r²SCAN with spin–orbit coupling its Fermi surface is small, so a slight shift of its bands or slight doping could change these values greatly. In r²SCAN its bands' parts of the mean Hall coefficient for equal paths nearly cancel, so unequal scattering could change even its sign. In HSE06 the Hall tensor's terms change sharply with energy, which our row of energies may not resolve, so at 295 K it may be 10% off or more.", "r²SCAN": 4.83, "PBEsol": 20.6, "LAK": -4.55, "HSE06": -8.8, "r²SCAN with spin–orbit coupling": 15.3}, {"member": "YRh3C (Pm-3m)", "note": "The mean Hall coefficient's sign depends on the scattering: r²SCAN's for equal paths is the opposite of that for equal times, and so may be wrong. In r²SCAN its bands' parts of the mean Hall coefficient for equal paths nearly cancel, so unequal scattering could change even its sign.", "r²SCAN": -10.6, "PBEsol": -11.5, "LAK": -10.0, "HSE06": -11.0, "r²SCAN with spin–orbit coupling": -10.5}, {"member": "LuRh3C (Pm-3m)", "note": "The mean Hall coefficient's sign depends on the scattering: r²SCAN's for equal paths is the opposite of that for equal times, and so may be wrong. In r²SCAN its bands' parts of the mean Hall coefficient for equal paths nearly cancel, so unequal scattering could change even its sign.", "r²SCAN": -15.5, "PBEsol": -14.4, "LAK": -15.2, "HSE06": -17.4, "r²SCAN with spin–orbit coupling": -14.5}], "agreement": {"margin": 0.05, "all methods": {"on_each_member's_sign": {"agree": 2, "disagree": 1}, "on_each_pair's_order": {"agree": 3, "disagree": 0}}, "PBEsol against r²SCAN": {"on_each_member's_sign": {"agree": 3, "disagree": 0}, "on_each_pair's_order": {"agree": 3, "disagree": 0}, "mean_difference": 5.32, "mean_absolute_difference_as_percent_of_the_mean_size": 57.5, "mean_absolute_difference_in_changes_between_members_as_percent_of_their_mean_size": 82.0}, "LAK against r²SCAN": {"on_each_member's_sign": {"agree": 2, "disagree": 1}, "on_each_pair's_order": {"agree": 3, "disagree": 0}, "mean_difference": -2.83, "mean_absolute_difference_as_percent_of_the_mean_size": 33.2, "mean_absolute_difference_in_changes_between_members_as_percent_of_their_mean_size": 49.1}, "HSE06 against r²SCAN": {"on_each_member's_sign": {"agree": 2, "disagree": 1}, "on_each_pair's_order": {"agree": 3, "disagree": 0}, "mean_difference": -5.31, "mean_absolute_difference_as_percent_of_the_mean_size": 51.5, "mean_absolute_difference_in_changes_between_members_as_percent_of_their_mean_size": 65.1}, "r²SCAN with spin–orbit coupling against r²SCAN": {"on_each_member's_sign": {"agree": 3, "disagree": 0}, "on_each_pair's_order": {"agree": 3, "disagree": 0}, "mean_difference": 3.86, "mean_absolute_difference_as_percent_of_the_mean_size": 37.4, "mean_absolute_difference_in_changes_between_members_as_percent_of_their_mean_size": 51.0}}}, {"quantity": "the mean weak-field Hall coefficient at 295 K, for equal relaxation times, in 1e-10 m³/C", "methods_and_checks": ["Plane-wave PAW DFT, on perfect crystals at zero pressure, some of which may really be disordered, or stable only at another pressure or temperature. The main method is r²SCAN. Every method takes the main one's 0 K lattice. The transport is semiclassical, and the scattering isn't calculated: all states are assumed to have equal times. The mean is a third of the Hall tensor's trace, and is negative for electrons. Our Hall coefficients missed their lab check, which was fixed beforehand for equal paths. In 15 nonmagnetic compounds at room temperature, two of them silicides and none an aluminide, the main method's differed from the measured ones by a median 59%, with one sign wrong, and 5 of 14 elements' signs were wrong too. For equal times the compounds' differed by 57%, with no sign wrong. With the phonons' own scattering they differed by 39%, with no sign wrong, in the 14 that gave a value. Most of the measurements are of films or were read off figures, and three doubtful ones were left out. Other studies of three of our worst misses, which we looked for only afterwards, differ from those used by up to tenfold and lie nearer to ours, so these figures may overstate our errors up to twofold."], "members": [{"member": "ScRh3C (Pm-3m)", "note": "In r²SCAN, PBEsol, LAK, HSE06 and r²SCAN with spin–orbit coupling its Fermi surface is small, so a slight shift of its bands or slight doping could change these values greatly. In r²SCAN its bands' parts of the mean Hall coefficient for equal paths nearly cancel, so unequal scattering could change even its sign. In HSE06 the Hall tensor's terms change sharply with energy, which our row of energies may not resolve, so at 295 K it may be 10% off or more.", "r²SCAN": 161.0, "PBEsol": 149.0, "LAK": 149.0, "HSE06": 234.0, "r²SCAN with spin–orbit coupling": 233.0}, {"member": "YRh3C (Pm-3m)", "note": "The mean Hall coefficient's sign depends on the scattering: r²SCAN's for equal paths is the opposite of that for equal times, and so may be wrong. In r²SCAN its bands' parts of the mean Hall coefficient for equal paths nearly cancel, so unequal scattering could change even its sign.", "r²SCAN": 39.9, "PBEsol": 43.4, "LAK": 36.0, "HSE06": 37.0, "r²SCAN with spin–orbit coupling": 43.3}, {"member": "LuRh3C (Pm-3m)", "note": "The mean Hall coefficient's sign depends on the scattering: r²SCAN's for equal paths is the opposite of that for equal times, and so may be wrong. In r²SCAN its bands' parts of the mean Hall coefficient for equal paths nearly cancel, so unequal scattering could change even its sign.", "r²SCAN": 73.6, "PBEsol": 78.9, "LAK": 67.7, "HSE06": 67.6, "r²SCAN with spin–orbit coupling": 89.5}], "agreement": {"margin": 0.05, "all methods": {"on_each_member's_sign": {"agree": 3, "disagree": 0}, "on_each_pair's_order": {"agree": 3, "disagree": 0}}, "PBEsol against r²SCAN": {"on_each_member's_sign": {"agree": 3, "disagree": 0}, "on_each_pair's_order": {"agree": 3, "disagree": 0}, "mean_difference": -1.07, "mean_absolute_difference_as_percent_of_the_mean_size": 7.6, "mean_absolute_difference_in_changes_between_members_as_percent_of_their_mean_size": 14.3}, "LAK against r²SCAN": {"on_each_member's_sign": {"agree": 3, "disagree": 0}, "on_each_pair's_order": {"agree": 3, "disagree": 0}, "mean_difference": -7.27, "mean_absolute_difference_as_percent_of_the_mean_size": 7.9, "mean_absolute_difference_in_changes_between_members_as_percent_of_their_mean_size": 6.7}, "HSE06 against r²SCAN": {"on_each_member's_sign": {"agree": 3, "disagree": 0}, "on_each_pair's_order": {"agree": 3, "disagree": 0}, "mean_difference": 21.4, "mean_absolute_difference_as_percent_of_the_mean_size": 29.8, "mean_absolute_difference_in_changes_between_members_as_percent_of_their_mean_size": 65.2}, "r²SCAN with spin–orbit coupling against r²SCAN": {"on_each_member's_sign": {"agree": 3, "disagree": 0}, "on_each_pair's_order": {"agree": 3, "disagree": 0}, "mean_difference": 30.4, "mean_absolute_difference_as_percent_of_the_mean_size": 33.3, "mean_absolute_difference_in_changes_between_members_as_percent_of_their_mean_size": 56.6}}}, {"quantity": "the transverse magnetoresistance at 295 K, in 10 T and for a path of 10 nm, in %", "methods_and_checks": ["Plane-wave PAW DFT, on perfect crystals at zero pressure, some of which may really be disordered, or stable only at another pressure or temperature. The main method is r²SCAN. Every method takes the main one's 0 K lattice. The transport is semiclassical, and the scattering isn't calculated: all states are assumed to have equal paths. It's a mean over three axes at right angles, and has no lab check."], "members": [{"member": "ScRh3C (Pm-3m)", "note": "In r²SCAN, PBEsol, LAK, HSE06 and r²SCAN with spin–orbit coupling its Fermi surface is small, so a slight shift of its bands or slight doping could change these values greatly.", "r²SCAN": 2.8, "PBEsol": 3.7, "LAK": 2.3, "HSE06": 2.9, "r²SCAN with spin–orbit coupling": 2.3}, {"member": "YRh3C (Pm-3m)", "r²SCAN": 0.98, "PBEsol": 1.1, "LAK": 0.88, "HSE06": 0.83, "r²SCAN with spin–orbit coupling": 0.88}, {"member": "LuRh3C (Pm-3m)", "r²SCAN": 1.3, "PBEsol": 1.6, "LAK": 1.2, "HSE06": 1.1, "r²SCAN with spin–orbit coupling": 1.3}], "agreement": {"margin": 0.01, "all methods": {"on_each_member's_sign": {"agree": 3, "disagree": 0}, "on_each_pair's_order": {"agree": 3, "disagree": 0}}, "PBEsol against r²SCAN": {"on_each_member's_sign": {"agree": 3, "disagree": 0}, "on_each_pair's_order": {"agree": 3, "disagree": 0}, "mean_difference": 0.44, "mean_absolute_difference_as_percent_of_the_mean_size": 26.0, "mean_absolute_difference_in_changes_between_members_as_percent_of_their_mean_size": 42.9}, "LAK against r²SCAN": {"on_each_member's_sign": {"agree": 3, "disagree": 0}, "on_each_pair's_order": {"agree": 3, "disagree": 0}, "mean_difference": -0.233, "mean_absolute_difference_as_percent_of_the_mean_size": 13.8, "mean_absolute_difference_in_changes_between_members_as_percent_of_their_mean_size": 22.0}, "HSE06 against r²SCAN": {"on_each_member's_sign": {"agree": 3, "disagree": 0}, "on_each_pair's_order": {"agree": 3, "disagree": 0}, "mean_difference": -0.0833, "mean_absolute_difference_as_percent_of_the_mean_size": 8.9, "mean_absolute_difference_in_changes_between_members_as_percent_of_their_mean_size": 16.5}, "r²SCAN with spin–orbit coupling against r²SCAN": {"on_each_member's_sign": {"agree": 3, "disagree": 0}, "on_each_pair's_order": {"agree": 3, "disagree": 0}, "mean_difference": -0.2, "mean_absolute_difference_as_percent_of_the_mean_size": 11.8, "mean_absolute_difference_in_changes_between_members_as_percent_of_their_mean_size": 27.5}}}]}